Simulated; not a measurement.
{"subject": "A step of wet etching: the Si–C bond of Si(OH)F₂–CH₂SiH₃, attacked in water by F⁻ with NH₄⁺, with 3 further water molecules", "context": "The cluster is a free molecule that stands for one site of SiC or SiCO, with no lattice to hold it. The etchant is met in ammonium fluoride. Clusters and etchants are crossed systematically, so this needn't be a workable etch, and one step's rate isn't a film's etch rate.", "cluster_smiles": "O[Si:1](F)(F)[CH2:2][SiH3]", "etchant_smiles": "[F-:3].[NH4+]", "numbered_atoms": "1 is the centre, 2 leaves it, and 3 or an atom like it attacks. Protons on N, O, S and halogens are free to move, so the names are of the starting forms.", "total_charge": 0, "method": {"search": "A learned potential (OrbMol-v2), with a correction for the solvent that we fitted to DFT, searched at random for the complexes, intermediates and saddles, with protons passing directly or by way of the other molecules. It kept only paths on which the named etchant breaks the named bond, though a water may bind the centre too, and which leave the cluster's other bonds whole. So an attack by another of the molecules, on another bond or on a capping group may be faster. Most of that search ran on a quicker network that we taught to copy the potential, which then refined the lowest. All structures are closed shells, so no path by way of radicals, or of the solid's own electrons and holes, was searched.", "structures_and_vibrations": "B3LYP-D4 in PySCF, in a C-PCM continuum of water with SMD's radii (but at least 2 Å for metals), then converged the lowest candidates, followed each saddle downhill to both its ends by relaxations in short steps, and gave the vibrations, by differences of its forces. Its basis is def2-SVP on H to F, and def2-TZVP on heavier atoms without the main groups' f functions, with diffuse functions on N, chalcogens and halogens. Every structure, vibration and energy here is from DFT or beyond. ", "energies": "Final energies are single points by PySCF, in the def2-TZVPD basis with density fitting, in SMD's continuum of water at 25 °C, with SMD18's radii for Br and I and at least 2 Å for each metal. Elements past Kr have def2's scalar-relativistic core potentials, and there is no other relativity, no spin–orbit coupling and no counterpoise correction. The second continuum is C-PCM, with 1.2 times the van der Waals radii (1.32 Å for H, and at least 2.4 Å for metals) and no surface tensions. The values in a vacuum are on the same structures. There most ions with two or more negative charges don't bind their last electrons, which only the basis holds in. CCSD(T) is a composite estimate of its basis limit in a vacuum, with ωB97M-V's solvation energy added: Hartree–Fock in quadruple zeta, MP2's correlation extrapolated from triple and quadruple zeta (both by PySCF), and Psi4's DLPNO-CCSD(T) less its local MP2 in triple zeta, with its normal cut-offs, but for a tight one on pairs and looser ones on triples. The bases are jun-cc-pV(n+d)Z for H, B to F and Al to Cl, cc-pwCVnZ for the d block, and aug-cc-pwCVnZ less its highest diffuse shell for the heavier p block, with core potentials from Cu on. The d block's outer cores and the heavier p block's d shells are correlated, and other cores are frozen. On 14 small reactions of ours, the local approximation was 0.014 eV (0.6% of their mean size) from canonical CCSD(T) on average, and at most 0.04 eV (3%), and bound every complex a little too weakly.", "charges_and_bond_orders": "Charges, Wiberg's bond orders (both in intrinsic atomic orbitals) and frontier levels are ωB97M-V's in SMD. Atoms are numbered by their lines in that point's own structure, and angles are in degrees.", "free_energies": "A free energy adds to each method's energy the zero-point and thermal terms of a rigid rotor and harmonic oscillator, with Grimme's free-rotor entropy for soft modes, at 1 mol/L. Each state is the lowest arrangement that was found for it, with no symmetry number or entropy of conformers, so values are for one bond. Changes of conformer and of hydrogen bonds, the moves of protons away from an intermediate's centre or within the reactants' and products' complexes, and a metal's uptake of water are all taken to be fast.", "barriers_and_rates": "The barrier is the largest rise in free energy along the path, from the separate reactants, their complex, or any intermediate that is reached before that rise's top. B3LYP-D4, with estimated thermal terms, judges which minima off the path are so reached. But where such a minimum seemed deep enough to raise the barrier, and its way in lay within about 30 kJ/mol of that top, ωB97M-V at 25 °C settles it for all methods. Every method's barrier is along the path that is lowest by ωB97M-V, which needn't be its own lowest. Rates are Eyring's, with no tunnelling or recrossing. The continuum is that of pure water at 25 °C at every temperature, which is a rough stand-in for a hot or concentrated bath, and its own entropy is counted in the energy. Bringing molecules together costs a gas's entropy here, so a barrier from the separate reactants probably grows too fast with temperature, by roughly 15 kJ/mol in 100 K, and these rates give no reliable activation energy."}, "known_errors": "These calculations missed their check against measurements, in every method. On 31 measured rates of molecules in water, ωB97M-V's barriers are 13 kJ/mol (17%) off on average, which is over a hundredfold in rate. It orders 49 of 53 clearly different pairs of molecules' rates rightly, but its differences are about as far off as the measured ones are large. Against 19 etch rates of Si, Ge and their compounds, each taken as one site's barrier, it's 27 kJ/mol (30%) off, and orders only 16 of 21 clear pairs rightly, so it doesn't predict selectivities. Its 22 activation energies are 30 kJ/mol (51%) too low on average. No molecule tested an oxidation, fluoride's attack on Si, or any bond of Si or Ge but Si–O, and nothing tested HfO₂, ZrO₂, a low-k film or any III–V compound but AlN. In our own tests, three new searches in place of the one, with an earlier and less thorough way of following them up, moved 102 barriers by 4 kJ/mol (6%) on average, 13 of them by over 10, and by at most 26. Converging and vibrating the structures again in a triple-zeta basis on every atom moved 21 smaller cases' barriers by 1.2 kJ/mol (1.4%) on average, and by at most 4. The forces leave out the grid's response. Adding it, on a finer grid, moved 34 structures' free energies by 0.3 kJ/mol on average (0.4% of a typical barrier), and by at most 3.", "separate_reactants": {"about": "The zero of every level is the cluster alone at 1 mol/L, and the etchant together with its waters at 1 mol/L, each in the continuum. That leaves out the coming together of F⁻ and NH₄⁺ from a dilute bath, whose free energy is −6 kJ/mol by ωB97M-V at 1 mol/L, from three waters round each. The etchant's waters are arranged as in a further search, for forms with fewer hydrogen bonds, whose softer vibrations lower the free energy. ", "cluster": {"centre": "Si2", "centre's_charge": 1.97, "centre's_neighbours": [{"atoms": "Si2–C5", "group": "CH₂(Si), which leaves", "length_ang": 1.821, "bond_order": 0.82, "charge": -1.16}, {"atoms": "Si2–O1", "group": "OH", "length_ang": 1.62, "bond_order": 0.81, "charge": -0.9, "hydrogen_bonds_accepted": 0, "angle_from_the_leaving_atom": 112}, {"atoms": "Si2–F3", "group": "F", "length_ang": 1.612, "bond_order": 0.63, "charge": -0.58, "hydrogen_bonds_accepted": 0, "angle_from_the_leaving_atom": 111}, {"atoms": "Si2–F4", "group": "F", "length_ang": 1.612, "bond_order": 0.63, "charge": -0.58, "hydrogen_bonds_accepted": 0, "angle_from_the_leaving_atom": 111}], "highest_filled_eV": -11.476, "lowest_empty_eV": 0.779}, "etchant_with_its_waters": {"molecules": "F⁻ + NH₄⁺ + 3 H₂O", "highest_filled_eV": -11.274, "imaginary_modes_counted_as_real_per_cm": ["50i", "33i", "23i", "15i"]}}, "mechanism": "associative: the centre takes a new group, and the bond breaks afterwards", "lowest_path_found": [{"point": "the reactants' complex", "molecules": "Si₂CH₆OF₂ + F⁻ + NH₄⁺ + 3 H₂O", "free_energy_at_25_C_kJ_per_mol": {"ωB97M-V": 27.1, "PBE0-D3(BJ)": 19.4, "r²SCAN-D4": 18.4, "LC-ωPBE-D3(BJ)": 29.7, "ωB97M-V in C-PCM": 19.4}, "energy_without_thermal_terms_by_ωB97M-V_kJ_per_mol": -45.8, "centre": "Si2", "centre's_charge": 1.94, "centre's_neighbours": [{"atoms": "Si2–C5", "group": "CH₂(Si), which leaves", "length_ang": 1.827, "bond_order": 0.81, "charge": -1.15}, {"atoms": "Si2–O1", "group": "OH", "length_ang": 1.598, "bond_order": 0.87, "charge": -0.95, "hydrogen_bonds_accepted": 0, "angle_from_the_leaving_atom": 114}, {"atoms": "Si2–F3", "group": "F", "length_ang": 1.617, "bond_order": 0.63, "charge": -0.58, "hydrogen_bonds_accepted": 0, "angle_from_the_leaving_atom": 111}, {"atoms": "Si2–F4", "group": "F", "length_ang": 1.625, "bond_order": 0.6, "charge": -0.58, "hydrogen_bonds_accepted": 1, "angle_from_the_leaving_atom": 109}]}, {"point": "saddle 1", "what": "Between the two ends of its descents, Si2–F7 forms.", "unstable_mode_per_cm": "131i", "that_mode_mostly_changes": ["Si2–F7"], "free_energy_at_25_C_kJ_per_mol": {"ωB97M-V": 30.8, "PBE0-D3(BJ)": 34.1, "r²SCAN-D4": 28.7, "LC-ωPBE-D3(BJ)": 37.2, "ωB97M-V in C-PCM": 32.6}, "energy_without_thermal_terms_by_ωB97M-V_kJ_per_mol": -43.1, "centre": "Si2", "centre's_charge": 1.93, "centre's_neighbours": [{"atoms": "Si2–C5", "group": "CH₂(Si), which leaves", "length_ang": 1.841, "bond_order": 0.79, "charge": -1.14}, {"atoms": "Si2–O1", "group": "OH", "length_ang": 1.636, "bond_order": 0.78, "charge": -0.9, "hydrogen_bonds_accepted": 0, "angle_from_the_leaving_atom": 122}, {"atoms": "Si2–F3", "group": "F", "length_ang": 1.621, "bond_order": 0.61, "charge": -0.58, "hydrogen_bonds_accepted": 0, "angle_from_the_leaving_atom": 115}, {"atoms": "Si2–F4", "group": "F", "length_ang": 1.638, "bond_order": 0.58, "charge": -0.61, "hydrogen_bonds_accepted": 0, "angle_from_the_leaving_atom": 103}, {"atoms": "Si2–F7", "group": "F", "length_ang": 2.363, "bond_order": 0.15, "charge": -0.65, "hydrogen_bonds_accepted": 3, "angle_from_the_leaving_atom": 84}], "other_imaginary_modes_counted_as_real_per_cm": ["14i"]}, {"point": "intermediate 1", "what": "an adduct", "molecules": "Si₂CH₆OF₃⁻ + NH₄⁺ + 3 H₂O", "free_energy_at_25_C_kJ_per_mol": {"ωB97M-V": 16.9, "PBE0-D3(BJ)": 18.6, "r²SCAN-D4": 15.2, "LC-ωPBE-D3(BJ)": 23.5, "ωB97M-V in C-PCM": 11.3}, "energy_without_thermal_terms_by_ωB97M-V_kJ_per_mol": -69.3, "centre": "Si2", "centre's_charge": 1.91, "centre's_neighbours": [{"atoms": "Si2–C5", "group": "CH₂(Si), which leaves", "length_ang": 1.867, "bond_order": 0.75, "charge": -1.13}, {"atoms": "Si2–O1", "group": "OH", "length_ang": 1.7, "bond_order": 0.65, "charge": -0.85, "hydrogen_bonds_accepted": 2, "angle_from_the_leaving_atom": 123}, {"atoms": "Si2–F3", "group": "F", "length_ang": 1.722, "bond_order": 0.49, "charge": -0.66, "hydrogen_bonds_accepted": 0, "angle_from_the_leaving_atom": 93}, {"atoms": "Si2–F4", "group": "F", "length_ang": 1.74, "bond_order": 0.46, "charge": -0.63, "hydrogen_bonds_accepted": 1, "angle_from_the_leaving_atom": 93}, {"atoms": "Si2–F7", "group": "F", "length_ang": 1.647, "bond_order": 0.6, "charge": -0.6, "hydrogen_bonds_accepted": 0, "angle_from_the_leaving_atom": 120}]}, {"point": "saddle 2", "what": "Between the two ends of its descents, Si2–O9 forms, Si2–C5 breaks and H23 moves from O9 to C5.", "unstable_mode_per_cm": "1424i", "that_mode_mostly_changes": ["C5–H23", "O9–H23"], "free_energy_at_25_C_kJ_per_mol": {"ωB97M-V": 147.6, "PBE0-D3(BJ)": 146.7, "r²SCAN-D4": 132.1, "LC-ωPBE-D3(BJ)": 155.8, "ωB97M-V in C-PCM": 141.6}, "energy_without_thermal_terms_by_ωB97M-V_kJ_per_mol": 69.8, "centre": "Si2", "centre's_charge": 1.94, "centre's_neighbours": [{"atoms": "Si2–C5", "group": "CH₂(Si), which leaves", "length_ang": 2.228, "bond_order": 0.34, "charge": -1.1}, {"atoms": "Si2–O1", "group": "OH", "length_ang": 1.718, "bond_order": 0.62, "charge": -0.89, "hydrogen_bonds_accepted": 1, "angle_from_the_leaving_atom": 173}, {"atoms": "Si2–F3", "group": "F", "length_ang": 1.687, "bond_order": 0.52, "charge": -0.64, "hydrogen_bonds_accepted": 0, "angle_from_the_leaving_atom": 89}, {"atoms": "Si2–F4", "group": "F", "length_ang": 1.676, "bond_order": 0.54, "charge": -0.63, "hydrogen_bonds_accepted": 0, "angle_from_the_leaving_atom": 88}, {"atoms": "Si2–F7", "group": "F", "length_ang": 1.71, "bond_order": 0.48, "charge": -0.62, "hydrogen_bonds_accepted": 1, "angle_from_the_leaving_atom": 88}, {"atoms": "Si2–O9", "group": "OH₂", "length_ang": 1.865, "bond_order": 0.42, "charge": -0.81, "hydrogen_bonds_accepted": 0, "angle_from_the_leaving_atom": 77}], "other_changing_bonds": [{"atoms": "C5–H23", "length_ang": 1.459, "bond_order": 0.34}, {"atoms": "O9–H23", "length_ang": 1.18, "bond_order": 0.43}]}, {"point": "the products' complex", "molecules": "SiH₂O₂F₃⁻ + SiCH₆ + NH₄⁺ + 2 H₂O", "free_energy_at_25_C_kJ_per_mol": {"ωB97M-V": -80.4, "PBE0-D3(BJ)": -71.8, "r²SCAN-D4": -84.2, "LC-ωPBE-D3(BJ)": -71.8, "ωB97M-V in C-PCM": -91.2}, "energy_without_thermal_terms_by_ωB97M-V_kJ_per_mol": -158.3, "centre": "Si2", "centre's_charge": 2.0, "centre's_neighbours": [{"atoms": "Si2–C5", "group": "CH₃(Si), which leaves", "length_ang": 4.302, "bond_order": 0, "charge": -0.88}, {"atoms": "Si2–O1", "group": "OH", "length_ang": 1.675, "bond_order": 0.68, "charge": -0.88, "hydrogen_bonds_accepted": 1}, {"atoms": "Si2–F3", "group": "F", "length_ang": 1.712, "bond_order": 0.5, "charge": -0.66, "hydrogen_bonds_accepted": 0}, {"atoms": "Si2–F4", "group": "F", "length_ang": 1.642, "bond_order": 0.59, "charge": -0.61, "hydrogen_bonds_accepted": 0}, {"atoms": "Si2–F7", "group": "F", "length_ang": 1.69, "bond_order": 0.5, "charge": -0.65, "hydrogen_bonds_accepted": 0}, {"atoms": "Si2–O11", "group": "OH", "length_ang": 1.675, "bond_order": 0.68, "charge": -0.89, "hydrogen_bonds_accepted": 1}]}], "barrier": {"at_25_C_kJ_per_mol": {"ωB97M-V": 147.6, "PBE0-D3(BJ)": 146.7, "r²SCAN-D4": 132.1, "LC-ωPBE-D3(BJ)": 155.8, "ωB97M-V in C-PCM": 141.6}, "range_over_the_methods_kJ_per_mol": 23.7, "that_range_as_percent_of_ωB97M-V's_barrier": 16, "by_ωB97M-V_it_runs": "from the separate reactants to saddle 2", "its_parts_by_ωB97M-V_kJ_per_mol": {"energy_in_a_vacuum": 30.1, "the_continuum": 39.7, "zero_point_energy": 7.9, "thermal_enthalpy": -8.8, "minus_T_times_entropy": 78.6}, "the_same_rise_by_the_structures'_B3LYP-D4_kJ_per_mol": 176.6}, "rates": [{"celsius": 25, "barrier_by_ωB97M-V_kJ_per_mol": 147.6, "log10_of_the_rate_per_second_with_1_mol_per_L_of_etchant_with_its_parts_together": {"ωB97M-V": -13.1, "PBE0-D3(BJ)": -12.9, "r²SCAN-D4": -10.4, "LC-ωPBE-D3(BJ)": -14.5, "ωB97M-V in C-PCM": -12.0}}, {"celsius": 80, "barrier_by_ωB97M-V_kJ_per_mol": 160.8, "log10_of_the_rate_per_second_with_1_mol_per_L_of_etchant_with_its_parts_together": {"ωB97M-V": -10.9, "PBE0-D3(BJ)": -10.8, "r²SCAN-D4": -8.6, "LC-ωPBE-D3(BJ)": -12.1, "ωB97M-V in C-PCM": -10.0}}], "net_reaction": {"about": "That bond's reaction with the neutral reagent, between separate molecules in the continuum with no explicit water, each at 1 mol/L but for water, which is pure. Against eight measured equilibria, ωB97M-V's net reactions are 28 kJ/mol (109%) too favourable for the four in which HF replaces a borate's OH, and 6 (47%) off on average for the rest. Against the NBS tables (Wagman et al., J. Phys. Chem. Ref. Data 11, Suppl. 2, 1982), ωB97M-V in SMD hydrates a lone HF 14 kJ/mol (43%) too weakly, and a water 4 kJ/mol (16%) too strongly, which by itself makes the side with HF too high.", "smiles": "F + O[Si](F)(F)C[SiH3] >> C[SiH3] + O[Si](F)(F)F", "free_energy_at_25_C_kJ_per_mol": {"ωB97M-V": -108.7, "PBE0-D3(BJ)": -102.5, "r²SCAN-D4": -116.5, "LC-ωPBE-D3(BJ)": -100.4, "CCSD(T)": -113.0, "ωB97M-V in C-PCM": -112.9}, "energy_without_thermal_terms_by_ωB97M-V_kJ_per_mol": -102.4}, "other_saddles_or_held_points": {"about": "These are the structures' own B3LYP-D4 energies, with no thermal terms, above the reactants' complex. None is on the paths above.", "list": [{"between": ["the reactants' complex", "an adduct"], "is_a_saddle": true, "energy_kJ_per_mol": 45.6, "changing_bonds_ang": ["Si–O 2.35", "F–H 1.43", "O–H 1.04"]}, {"between": ["the reactants' complex", "an adduct"], "is_a_saddle": true, "energy_kJ_per_mol": 90.9, "changing_bonds_ang": ["Si–F 2.46", "Si–O 2.02"]}, {"between": ["an adduct", "a side reaction's product"], "is_a_saddle": true, "energy_kJ_per_mol": 167.3, "changing_bonds_ang": ["Si–C 2.08", "C–H 1.25", "F–H 1.34"]}, {"between": ["the products' complex", "an adduct"], "is_a_saddle": true, "energy_kJ_per_mol": 181.3, "changing_bonds_ang": ["Si–C 2.13", "Si–F 2.66", "C–H 1.26", "F–H 1.31"]}]}, "starts_in_the_search": 7747, "series": ["Si–CH₂SiH₃, with OH or F on the centre, in which what changes is the number of F groups on the centre", "Si(OH)F₂–CH₂SiH₃ with each etchant"], "structures_ang": {"the separate cluster": ["O -2.133 -0.373 -1.530", "Si -1.218 0.187 -0.316", "F -1.182 1.797 -0.374", "F -1.950 -0.107 1.090", "C 0.461 -0.518 -0.341", "Si 1.703 0.136 0.915", "H -3.053 -0.086 -1.651", "H 0.880 -0.361 -1.351", "H 0.367 -1.610 -0.201", "H 1.187 -0.039 2.296", "H 1.958 1.580 0.682", "H 2.980 -0.606 0.781"], "the reactants' complex": ["O 0.093 -1.334 1.113", "Si -1.121 -0.850 0.194", "F -0.626 -0.639 -1.331", "F -1.580 0.653 0.605", "C -2.575 -1.955 0.263", "Si -3.285 -2.325 1.965", "F 2.351 -0.364 1.030", "N 1.098 1.520 -2.493", "O 2.931 -0.340 -1.503", "O 2.132 2.170 1.567", "O 0.186 2.865 -0.211", "H 1.040 -0.922 1.086", "H -3.375 -1.510 -0.356", "H -2.300 -2.916 -0.207", "H -3.630 -1.065 2.672", "H -2.302 -3.074 2.787", "H -4.516 -3.145 1.830", "H 1.552 2.164 -3.148", "H 1.788 0.796 -2.166", "H 2.266 1.200 1.376", "H 0.316 1.056 -2.966", "H 2.732 -0.391 -0.527", "H 2.785 -1.237 -1.839", "H 2.987 2.588 1.384", "H 0.735 2.053 -1.662", "H 0.898 2.656 0.448", "H -0.578 2.347 0.090"], "saddle 1": ["O 0.065 2.425 2.125", "Si 1.161 1.698 1.151", "F 1.650 0.239 1.663", "F 2.484 2.543 1.619", "C 1.144 1.921 -0.676", "Si 2.037 0.627 -1.702", "F -0.753 0.371 0.754", "N 0.027 -2.190 0.560", "O -1.981 0.102 -1.555", "O -2.316 -0.303 2.812", "O -1.223 -2.497 -1.958", "H -0.831 2.064 2.037", "H 0.106 1.980 -1.037", "H 1.624 2.892 -0.889", "H 1.415 -0.711 -1.552", "H 3.461 0.524 -1.291", "H 1.992 1.002 -3.139", "H 1.044 -2.308 0.516", "H -0.345 -2.762 1.325", "H -0.211 -1.178 0.716", "H -0.404 -2.480 -0.348", "H -1.595 0.729 -2.184", "H -1.514 0.274 -0.697", "H -1.732 -0.047 2.059", "H -1.731 -0.300 3.584", "H -1.555 -1.564 -1.906", "H -2.019 -3.049 -1.988"], "intermediate 1": ["O 1.008 0.746 0.348", "Si -0.288 1.239 1.331", "F 0.632 2.606 1.834", "F -1.072 -0.243 0.865", "C -1.697 2.283 0.691", "Si -1.517 2.791 -1.100", "F -0.301 0.700 2.888", "N 0.521 -0.799 -1.959", "O -0.218 -3.397 -1.191", "O -0.053 -2.718 1.445", "O 2.447 -1.533 1.157", "H 1.714 1.408 0.284", "H -2.650 1.738 0.779", "H -1.775 3.211 1.281", "H -1.499 1.604 -1.998", "H -0.255 3.544 -1.324", "H -2.646 3.661 -1.530", "H -0.261 -0.363 -2.460", "H 1.344 -0.802 -2.570", "H 0.268 -1.786 -1.704", "H 0.725 -0.241 -1.099", "H -0.528 -1.869 1.325", "H 0.445 -4.074 -1.397", "H -0.159 -3.264 -0.209", "H 0.889 -2.433 1.456", "H 1.996 -0.701 0.891", "H 2.930 -1.308 1.966"], "saddle 2": ["O -1.780 1.943 0.323", "Si -0.440 1.478 -0.646", "F 0.341 2.965 -0.488", "F -1.067 1.908 -2.139", "C 1.366 0.705 -1.698", "Si 2.966 -0.232 -1.446", "F -1.110 -0.088 -0.790", "N -2.704 -0.131 1.863", "O 0.630 0.871 0.757", "O -0.222 -2.648 -0.467", "O -0.197 -1.461 1.986", "H -1.671 2.805 0.748", "H 1.666 1.640 -2.197", "H 0.814 0.080 -2.417", "H 3.887 0.491 -0.526", "H 2.710 -1.575 -0.855", "H 3.693 -0.443 -2.728", "H -3.386 -0.683 1.331", "H -3.126 0.151 2.754", "H -1.854 -0.706 2.038", "H -2.421 0.720 1.304", "H 0.672 -2.773 -0.822", "H 1.199 0.640 -0.250", "H 0.347 0.036 1.207", "H -0.487 -1.752 -0.762", "H -0.130 -2.072 1.211", "H 0.305 -1.868 2.708"], "the products' complex": ["O 0.427 2.071 -0.929", "Si -0.484 2.325 0.453", "F -1.828 2.822 -0.483", "F -0.443 3.809 1.154", "C -0.470 -1.702 -1.059", "Si -1.835 -0.902 -2.051", "F 0.840 1.846 1.388", "N 0.012 -0.940 2.428", "O 2.548 -1.055 1.242", "O 2.575 0.399 -1.076", "O -1.394 1.127 1.191", "H -0.043 2.235 -1.760", "H -0.883 -2.422 -0.334", "H 0.099 -0.940 -0.508", "H -1.293 0.129 -2.976", "H -2.830 -0.241 -1.165", "H -2.561 -1.910 -2.871", "H -0.556 -0.188 1.972", "H -0.470 -1.840 2.336", "H 0.956 -1.000 1.971", "H 0.126 -0.726 3.424", "H 2.811 -1.959 1.015", "H 2.562 -0.558 0.383", "H 2.415 -0.176 -1.839", "H 1.790 1.001 -1.044", "H 0.228 -2.238 -1.722", "H -2.299 1.033 0.859"]}, "run_times": ["search by a learned potential (OrbMol-v2) plus a model of solvation (27 atoms): 649 s on 32 vCPUs (Intel Xeon).", "convergence of saddles, with the descents to their ends, by B3LYP-D4 in C-PCM water, in PySCF, 10 runs (27 atoms): 65 to 1,636 s each on 8 vCPUs (AMD EPYC, Intel Xeon).", "relaxation of the lowest candidates by B3LYP-D4 in C-PCM water, in PySCF, 3 runs (27 atoms): 357 to 564 s each on 8 vCPUs (AMD EPYC, Intel Xeon).", "vibrations by B3LYP-D4 in C-PCM water, in PySCF, 6 runs (27 atoms): 598 to 1,149 s each on 16 vCPUs (AMD EPYC, Intel Xeon).", "def2-TZVPD single points in PySCF, in four functionals in SMD water, and in ωB97M-V also in C-PCM and a vacuum, 12 runs (2 to 27 atoms): 11 to 1,269 s each on 4 vCPUs (AMD EPYC, Intel Xeon).", "search by a learned potential (OrbMol-v2) plus a model of solvation, 2 runs (12 to 15 atoms): 79 to 397 s each on 16 vCPUs (AMD EPYC).", "relaxation of the lowest candidates by B3LYP-D4 in C-PCM water, in PySCF, 5 runs (2 to 15 atoms): 12 to 158 s each on 4 vCPUs (AMD EPYC, Intel Xeon).", "vibrations by B3LYP-D4 in C-PCM water, in PySCF, 5 runs (2 to 15 atoms): 7 to 250 s each on 4 vCPUs (AMD EPYC, Intel Xeon).", "search by a learned potential (OrbMol-v2) plus a model of solvation, 3 runs (2 to 8 atoms): 11 to 93 s each on 4 vCPUs (AMD EPYC, Intel Xeon)."]}